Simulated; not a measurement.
{"material": "amorphous Si₉₀C₁₀ at 2.202 g/cm³", "family": "covalent amorphous films", "design": {"base": "Si", "second": "C", "second_percent": 10, "third": null, "third_percent": 0, "fourth": null, "fourth_percent": 0, "packing": 93}, "nominal_atomic_percent": {"C": 10.0, "Si": 90.0}, "method": "One cell of this glass, which learned potentials quenched from the melt and DFT then relaxed. One cell's values scatter about the glass's. Springs hindered gas molecules from forming while it was hot, and where there is Si they also hinder any O from bonding to C or H. The density is an input. So fast a quench leaves far more dangling bonds than a real film has, and the composition may really crystallise or unmix. VASP then calculated the cells in r²SCAN+rVV10 at one k-point, without spin. A cell counts as relaxed if no force is over 0.15 eV/Å. A learned potential proposes how the ions follow a strain or a field, and directions in which it slides are pinned. That can leave one cell's modulus a fifth too high. The moduli are Voigt's averages, an upper bound. Neighbours are counted within 0.4 Å of the sum of their covalent radii but not across four-membered rings, and their means are over the atoms other than hydrogen. The mean bond length averages each kind of bond's median, and leaves out bonds to hydrogen. The formation energy is from the elements' crystals and molecules, whose runs had their own cutoff and k-meshes, with no correction. The electrons' responses are plain r²SCAN's. The spectrum is of independent electrons on a finer mesh, with the empty bands raised by HSE06's shift. The index is at 633 nm, from ε∞ in a finite field, with that spectrum's dispersion. A defect's absorption can pull a cell's index below √ε∞.", "check_against_measurements": {"summary": "Against measurements on deposited films, at their measured densities, this method's mean error, and its root-mean-square error in a change, were: Young's modulus 15% high and 31% (9 cases, and 4 with no value); index 31% high and 76% (10 cases, and 7 with no value); dielectric constant κ 4% low and 23% (13 cases, and 1 with no value). Over amorphous materials of all sorts, they were 1% high and 2% for 50 bond lengths, and 1% high and 13% for 53 coordination numbers. The index did no better than predicting no change. No formation energy or thermal conductivity was compared.", "properties": {"Young's modulus": {"bar": "missed, with an error in a change of 31%, against a bar of 22% and 143% for predicting no change", "least_change_taken_as_resolved": "37%"}, "dielectric constant κ": {"bar": "missed, with an error in a change of 23%, against a bar of 15% and 40% for predicting no change", "least_change_taken_as_resolved": "27%"}, "mean bond length": {"bar": "missed, with an error in a change of 2.7% among films, against a bar of 2% and 22% for predicting no change", "least_change_taken_as_resolved": "4%"}, "mean coordination number": {"bar": "missed, with an error in a change of 13% (15% among films), against a bar of 10% and 69% for predicting no change", "least_change_taken_as_resolved": "17%"}}, "failed": {"refractive index": "an error in a change of 76%, against a bar of 3.5% and 18% for predicting no change"}}, "atoms_in_the_cell": {"C": 10, "Si": 90}, "density_g_per_cm3": 2.202, "youngs_modulus_gpa": 116.131, "mean_coordination": 3.92, "mean_bond_length_angstrom": 2.315, "formation_energy_ev_per_atom": 0.31, "pressure_gpa": -5.501, "bulk_modulus_gpa": 62.08, "shear_modulus_gpa": 48.868, "hse06_gap_between_levels_at_gamma_ev": 0.323, "failures": ["It gave no response to a field. Its gap in r²SCAN is under 0.25 eV, which is too narrow for a finite field."], "structure_from_the_learned_potential": {"cubic_cell_side_angstrom": 12.592, "positions_angstrom": {"C": [[9.307, 11.893, 0.471], [9.652, 1.876, 2.462], [9.429, 6.98, 1.609], [0.006, 0.155, 12.344], [9.655, 10.86, 3.049], [2.287, 12.02, 2.306], [12.535, 10.026, 1.579], [11.859, 0.295, 2.6], [3.043, 9.44, 0.813], [6.484, 11.141, 11.346]], "Si": [[10.447, 7.41, 3.164], [9.696, 7.487, 6.912], [2.774, 4.881, 11.185], [12.195, 7.836, 7.099], [6.981, 6.31, 4.038], [12.193, 2.078, 12.571], [10.112, 5.311, 0.973], [6.808, 5.572, 12.387], [9.365, 2.039, 9.484], [1.633, 9.128, 1.964], [9.782, 12.208, 9.729], [4.072, 8.4, 12.286], [3.216, 9.574, 6.674], [4.461, 6.012, 12.431], [1.333, 3.721, 0.174], [3.874, 1.403, 11.757], [10.008, 12.581, 2.15], [0.461, 11.946, 1.52], [6.983, 1.871, 9.683], [1.482, 0.269, 11.081], [7.521, 6.876, 1.762], [6.239, 9.333, 11.958], [9.843, 0.253, 5.545], [3.588, 11.059, 1.328], [9.066, 3.135, 1.119], [3.477, 3.012, 9.944], [0.852, 6.038, 8.185], [3.326, 4.488, 5.29], [6.607, 2.56, 3.726], [6.858, 9.216, 1.575], [12.515, 5.519, 0.881], [4.766, 8.812, 8.296], [10.222, 3.684, 7.733], [0.141, 10.469, 4.871], [2.262, 10.591, 3.663], [11.55, 2.151, 2.317], [9.212, 6.363, 4.911], [4.653, 1.275, 6.952], [12.382, 7.112, 11.696], [1.622, 6.73, 10.244], [12.375, 6.054, 3.108], [11.739, 9.402, 12.518], [1.367, 1.234, 5.109], [10.292, 11.432, 7.535], [0.131, 3.757, 7.861], [7.305, 12.239, 0.125], [12.38, 10.264, 7.215], [5.925, 4.371, 5.059], [12.03, 3.919, 4.024], [6.742, 10.302, 8.103], [9.987, 4.051, 5.274], [6.697, 3.465, 1.142], [5.966, 12.581, 8.472], [5.094, 7.553, 4.685], [5.909, 11.304, 1.914], [8.913, 10.276, 1.44], [1.488, 1.99, 9.082], [8.671, 5.583, 8.178], [1.702, 7.274, 3.419], [3.156, 8.599, 10.151], [2.331, 0.735, 7.212], [8.93, 2.19, 4.221], [8.6, 11.037, 4.63], [6.152, 11.486, 4.224], [5.35, 3.096, 8.423], [6.434, 4.961, 7.318], [2.654, 10.935, 10.104], [2.884, 1.026, 3.21], [8.723, 9.774, 6.737], [2.811, 6.136, 6.836], [3.123, 2.654, 1.352], [5.053, 0.958, 4.543], [1.656, 7.905, 5.728], [9.686, 8.389, 0.368], [1.944, 11.125, 7.853], [8.343, 6.175, 10.477], [12.003, 0.06, 4.476], [7.882, 10.667, 10.106], [4.489, 4.599, 1.733], [6.332, 1.751, 12.067], [5.026, 6.875, 7.038], [8.267, 8.459, 11.055], [10.262, 3.042, 11.502], [4.877, 11.953, 10.517], [10.445, 5.506, 11.277], [10.911, 11.694, 11.821], [11.262, 9.741, 3.121], [1.111, 3.463, 5.6], [3.657, 5.982, 3.528], [4.384, 9.906, 4.666]]}}, "structure_relaxed_by_dft": {"cubic_cell_side_angstrom": 12.592, "positions_angstrom": {"C": [[9.32, 11.868, 0.469], [9.633, 1.859, 2.441], [9.448, 6.955, 1.598], [0.006, 0.156, 12.347], [9.648, 10.861, 3.055], [2.297, 12.013, 2.331], [12.528, 10.012, 1.591], [11.859, 0.295, 2.598], [3.083, 9.443, 0.868], [6.493, 11.136, 11.357]], "Si": [[10.452, 7.412, 3.166], [9.673, 7.48, 6.89], [2.779, 4.904, 11.17], [12.2, 7.808, 7.098], [6.966, 6.3, 4.029], [12.198, 2.08, 12.582], [10.117, 5.275, 0.952], [6.818, 5.597, 12.367], [9.364, 2.023, 9.474], [1.621, 9.119, 1.996], [9.778, 12.185, 9.727], [4.104, 8.401, 12.311], [3.218, 9.573, 6.689], [4.472, 6.018, 12.415], [1.332, 3.744, 0.17], [3.825, 1.416, 11.756], [10.014, 12.562, 2.148], [0.47, 11.938, 1.533], [6.974, 1.848, 9.655], [1.504, 0.296, 11.091], [7.531, 6.883, 1.747], [6.269, 9.319, 11.995], [9.841, 0.276, 5.543], [3.616, 11.082, 1.345], [9.049, 3.082, 1.064], [3.474, 3.033, 9.944], [0.861, 6.021, 8.221], [3.325, 4.485, 5.293], [6.616, 2.582, 3.725], [6.847, 9.223, 1.62], [12.515, 5.515, 0.905], [4.778, 8.813, 8.314], [10.214, 3.692, 7.712], [0.136, 10.481, 4.881], [2.239, 10.564, 3.686], [11.541, 2.153, 2.324], [9.203, 6.36, 4.89], [4.639, 1.293, 6.935], [12.406, 7.117, 11.707], [1.643, 6.755, 10.247], [12.384, 6.06, 3.127], [11.771, 9.367, 12.509], [1.356, 1.243, 5.109], [10.278, 11.418, 7.53], [0.125, 3.763, 7.847], [7.331, 12.247, 0.121], [12.371, 10.259, 7.222], [5.894, 4.36, 5.068], [12.018, 3.918, 4.008], [6.734, 10.303, 8.096], [9.971, 4.052, 5.256], [6.666, 3.502, 1.1], [5.947, 12.575, 8.447], [5.104, 7.562, 4.704], [5.933, 11.337, 1.913], [8.914, 10.234, 1.441], [1.491, 2.008, 9.061], [8.655, 5.591, 8.17], [1.704, 7.273, 3.438], [3.189, 8.623, 10.173], [2.326, 0.719, 7.194], [8.919, 2.191, 4.206], [8.589, 11.053, 4.631], [6.13, 11.503, 4.233], [5.332, 3.107, 8.423], [6.42, 4.962, 7.309], [2.664, 10.948, 10.12], [2.876, 1.034, 3.211], [8.693, 9.762, 6.723], [2.806, 6.117, 6.866], [3.106, 2.685, 1.379], [5.047, 0.982, 4.525], [1.675, 7.88, 5.747], [9.715, 8.378, 0.347], [1.937, 11.118, 7.864], [8.347, 6.191, 10.461], [11.994, 0.058, 4.485], [7.891, 10.652, 10.102], [4.455, 4.623, 1.724], [6.355, 1.757, 12.062], [5.008, 6.873, 7.056], [8.272, 8.462, 11.054], [10.281, 3.044, 11.474], [4.902, 11.965, 10.521], [10.453, 5.498, 11.261], [10.928, 11.67, 11.803], [11.261, 9.738, 3.126], [1.12, 3.473, 5.584], [3.656, 5.984, 3.552], [4.377, 9.905, 4.679]]}}, "run_times": ["melt and quenches on learned NEPs in LAMMPS, and an anneal on PET-MAD-S 1.6, 6 runs (100 atoms): 2,763 to 4,478 s each on 4 vCPUs (AMD EPYC, Intel Xeon).", "r²SCAN+rVV10 relaxation in VASP, 6 runs (100 atoms): 329 to 2,093 s each on 16 vCPUs (AMD EPYC, Intel Xeon).", "r²SCAN response to a field in VASP (100 atoms): 1,730 s on 16 vCPUs (AMD EPYC).", "r²SCAN+rVV10 force constants in VASP (100 atoms): 445 s on 16 vCPUs (Intel Xeon).", "r²SCAN+rVV10 elastic constants in VASP, 6 runs (100 atoms): 721 to 1,201 s each on 16 vCPUs (AMD EPYC, Intel Xeon).", "HSE06 levels in VASP, 4 runs (100 atoms): 66 to 137 s each on 16 vCPUs (AMD EPYC, Intel Xeon).", "r²SCAN optical spectrum in VASP, 4 runs (100 atoms): 371 to 573 s each on 16 vCPUs (AMD EPYC, Intel Xeon).", "r²SCAN response to a field in VASP, with no result, 3 runs: 58 to 115 s each on 16 vCPUs (AMD EPYC, Intel Xeon)."]}